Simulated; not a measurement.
{"formula": "RaS2O7", "space_group": "P-1", "property": "relaxed structure and formation energy", "method": {"name": "r²SCAN", "program": "dft", "known_error": "On oxides and halides in our tests, it missed measured formation enthalpies by 0.07 eV per atom and volumes by 1% on average."}, "notes": ["The values with spin–orbit coupling rest on a further run, with no atom moved. All the others leave it out.", "The hull is built from a list of measured and predicted phases of these elements, in the same method. Most of those were relaxed by a learned potential and then loosely by DFT, which in a few left the potential's cell as it was.", "A label such as Ra1 counts that element's sites, in the structure's order.", "The formation energy is relative to bcc Ra, orthorhombic S₈ and O₂ molecules.", "Nearly all the compounds of Ra from which the hull is built are copies of like elements' compounds, so a missing competing phase is likelier than usual.", "Radium has no stable isotope, so this crystal is radioactive.", "The gap in r²SCAN is typically 20 to 30% too narrow, by our tests."], "caution": "Some of these results are doubtful; see the notes after them.", "structure": {"cell": {"a": 5.525, "b": 6.952, "c": 9.794, "alpha": 66.94, "beta": 75.45, "gamma": 67.56}, "sites": [["Ra", "1a", 0, 0, 0], ["Ra", "1g", 0, 0.5, 0.5], ["S", "2i", 0.3353, 0.3091, 0.1615], ["S", "2i", 0.3959, 0.8628, 0.3485], ["O", "2i", 0.1459, 0.5038, 0.1916], ["O", "2i", 0.2111, 0.8328, 0.2816], ["O", "2i", 0.3376, 0.1784, 0.7293], ["O", "2i", 0.3923, 0.7042, 0.8568], ["O", "2i", 0.29, 1.1202, 0.3336], ["O", "2i", 0.3869, 0.7466, 0.5082], ["O", "2i", 0.2723, 0.2381, 0.0586]], "relaxed_in": "r²SCAN", "before_relaxation": {"source": "a guess, made by putting other elements into another crystal's structure, with its cell estimated from like compounds, by learned potentials and a fit to DFT's volumes", "space_group": "P-1", "cell": {"a": 5.433, "b": 8.14, "c": 9.689, "alpha": 81.51, "beta": 82.21, "gamma": 71.05}, "sites": [["Ra", "1a", 0, 0, 0], ["Ra", "1g", 0, 0.5, 0.5], ["S", "2i", 0.4155, 0.1255, 0.2503], ["S", "2i", 0.4356, 0.769, 0.3149], ["O", "2i", 0.2105, 0.2767, 0.2962], ["O", "2i", 0.2711, 0.7658, 0.2096], ["O", "2i", 0.2874, 0.2706, 0.7314], ["O", "2i", 0.3201, 0.8898, 0.7286], ["O", "2i", 0.3378, 0.9685, 0.3577], ["O", "2i", 0.3848, 0.6715, 0.4481], ["O", "2i", 0.3944, 0.0918, 0.1092]]}}, "values": {"formation_energy_eV_per_atom": -1.934, "energy_above_hull_meV_per_atom": 0, "cohesive_energy_eV_per_atom": 4.66, "band_gap_eV": 6.06, "gap_is_direct": false, "least_direct_gap_eV": 6.1, "density_g_per_cm3": 4.21, "volume_Å3_per_atom": 15.88, "magnetic_order": "none", "formation_energy_with_spin_orbit_eV_per_atom": -1.932, "band_gap_with_spin_orbit_eV": 6.06, "least_direct_gap_with_spin_orbit_eV": 6.1, "dimensions_of_bonding": 3, "is_polar": false, "nearest_neighbours_Å": {"S–O": 1.44, "Ra–O": 2.87}, "neighbours": {"Ra1": "10 O at 2.87 to 3.10 Å [2 more O at 3.71 Å]", "Ra2": "12 O at 2.87 to 3.32 Å", "S1": "4 O (2 at 1.44, 1 at 1.45 and 1 at 1.71 Å)", "S2": "4 O (2 at 1.45, 1 at 1.46 and 1 at 1.61 Å)", "O1, O2, O3 and O6": "1 S at 1.45 to 1.46 Å and 2 Ra at 2.87 to 3.24 Å", "O4 and O7": "1 S at 1.44 Å and 1 Ra at 2.87 to 2.90 Å", "O5": "2 S at 1.61 and 1.71 Å (118° apart) and 1 Ra at 3.32 Å"}, "shortest_distances_of_other_pairs_Å": {"Ra–S": 3.58}, "lowest_mixture_of_other_formulas": [{"formula": "RaS4O13", "space_group": "C2/c", "share_of_atoms": 0.6, "formation_energy_eV_per_atom": -1.601, "structure_is_by_analogy": true}, {"formula": "RaSO4", "space_group": "Pnma", "share_of_atoms": 0.4, "formation_energy_eV_per_atom": -2.415, "structure_is_by_analogy": true}], "energy_above_that_mixture_meV_per_atom": -7}, "notes_on_the_results": {"notes": ["DFT reaches this structure both by itself and after a learned potential has taken the relaxation's first steps. No distortion of lower symmetry was looked for, except any that an order of spins or orbitals brings, so the crystal may be unstable against one.", "The crystal's relaxation moved far from the starting structure.", "Through its 10 O, Ra1 shares faces with 2 Ra, and corners with 10 S. Through its 12 O, Ra2 shares faces with 2 Ra, edges with 2 Ra and 6 S, and corners with 2 S. Through its 4 O, S1 shares an edge with 1 Ra, and corners with 3 Ra and 1 S (S–O–S 118°). Through its 4 O, S2 shares edges with 2 Ra, and corners with 3 Ra and 1 S (S–O–S 118°).", "No moments survive from a start with parallel spins.", "The band gap is indirect, from the zone-boundary point k = (0, 0.5, 0.5) to Γ. The least direct gap lies at Γ. Here k is in the reciprocal axes of the conventional cell."]}, "run_times": {"relaxation_and_ground_state": ["The learned potential PET-MAD, first guess at the structure, which DFT may not use (20 atoms): 24 s on 4 vCPUs (AMD EPYC).", "r²SCAN single point, 3 runs (20 atoms): from 20 s (40 k-points, spin-polarised) to 39 s (24 k-points, spin-polarised) on 16 vCPUs, summing to 88 s.", "r²SCAN single point (20 atoms, 24 k-points): 30 s on 4 vCPUs (Intel Xeon).", "r²SCAN relaxation, 3 runs (20 atoms): from 13 s (24 k-points, 2 steps) to 2.3 min (16 k-points, 21 steps) on 16 vCPUs (Intel Xeon), summing to 3.8 min.", "r²SCAN single point with band energies, 2 runs (20 atoms, 40 k-points): 21 s (bands at 29 k-points) and 40 s (bands at 129 k-points) on 16 vCPUs (Intel Xeon).", "r²SCAN+SOC single point with band energies (20 atoms, 24 k-points, bands at 14 k-points): 86 s on 16 vCPUs (Intel Xeon).", "Together these used 2.1 vCPU-hours."]}}